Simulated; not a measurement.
{"formula": "ZnGe(SO4)3", "space_group": "R3c", "property": "electronic permittivity and Born charges", "method": {"name": "HSE06 perturbation theory, with the ions held, on the structure from r²SCAN", "program": "dft", "known_error": "In our tests of HSE06 on 19 crystals without moments, the electronic permittivity was typically 2% from the measured one, and at worst 35% too low."}, "notes": ["The indices and the reflectance, at normal incidence, hold well below the gap and above the vibrations, and the polarisability is by Clausius and Mossotti's relation. A single permittivity is a mean over directions, and the single index and the reflectance follow from the mean electronic permittivity. The principal indices are listed lowest first, and the birefringence is their spread.", "Tensors have x along a and y in the plane of a and b, and a Born tensor is that of the atom at its site's listed position, with a row for each direction of the field. An element's sites are numbered in the structure's order.", "The structure's stability wasn't tested in HSE06.", "The remaining notes are on the crystal's structure and ground state.", "The gap in r²SCAN is typically 20 to 30% too narrow, by our tests."], "caution": "The crystal's structure or ground state is in some doubt; see the notes after the results.", "values": {"electronic_permittivity": 2.59, "refractive_index": 1.61, "principal_refractive_indices": [1.605, 1.605, 1.615], "birefringence": 0.01, "reflectance_below_the_gap": 0.054, "electronic_polarisability_Å3_per_formula_unit": 17.5, "electronic_permittivity_tensor": [[2.57, 0, 0], [0, 2.57, 0], [0, 0, 2.61]], "born_charges_e": [{"site": "Zn", "mean": 2.62, "tensor": [[2.55, -0.02, 0], [0.02, 2.55, 0], [0, 0, 2.76]]}, {"site": "Ge", "mean": 4.69, "tensor": [[4.56, -0.57, 0], [0.57, 4.56, 0], [0, 0, 4.96]]}, {"site": "S", "mean": 3.93, "tensor": [[3.71, 0.39, -0.15], [-0.13, 4.23, 0.64], [-0.38, 0.28, 3.86]]}, {"site": "O1", "mean": -1.4, "tensor": [[-1.43, 0.35, 0.53], [0.37, -1.18, -0.41], [0.48, -0.38, -1.57]]}, {"site": "O2", "mean": -1.79, "tensor": [[-1.36, 0.65, 0.44], [0.89, -2.48, -0.95], [0.66, -1.04, -1.52]]}, {"site": "O3", "mean": -1.46, "tensor": [[-1.0, -0.29, -0.22], [-0.26, -2.22, -0.57], [-0.25, -0.7, -1.16]]}, {"site": "O4", "mean": -1.72, "tensor": [[-1.32, -0.45, -0.59], [-0.56, -1.68, -0.97], [-0.71, -0.77, -2.18]]}]}, "structure": {"cell": {"a": 7.963, "c": 23.209}, "sites": [["Zn", "6a", 0, 0, 0.0047], ["Ge", "6a", 0, 0, 0.1988], ["S", "18b", 0.0545, 0.3668, 0.2712], ["O", "18b", 0.0791, 0.2276, 0.5623], ["O", "18b", 0.0938, 0.2137, 0.2485], ["O", "18b", 0.0953, 0.478, 0.6231], ["O", "18b", 0.1925, 0.4379, 0.3225]], "relaxed_in": "r²SCAN", "starting_structure": "a calculated one from the Materials Project"}, "ground_state": {"method": "r²SCAN", "program": "dft", "energy_above_hull_meV_per_atom": 3, "magnetic_order": "none"}, "notes_on_the_results": {"notes": ["The remaining notes are on the crystal's structure and ground state.", "The crystal's relaxation moved far from the starting structure."]}, "run_times": {"this_property": ["HSE06 single point (34 atoms, 2×2×2 k-mesh): 21 s on 16 vCPUs (Intel Xeon).", "HSE06 DFPT permittivity and Born charges with their ground state (34 atoms, 2×2×2 k-mesh, further k-points of its own for the field's response): 2.0 min on 16 vCPUs (Intel Xeon).", "Together these used 38 vCPU-minutes."]}}